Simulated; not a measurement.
{"formula": "Sr2CaP4", "space_group": "Fdd2", "property": "Bader charges", "method": {"name": "r²SCAN+rVV10, with Bader's analysis of the density", "program": "our DFT code", "known_error": "In our tests on over 100 crystals, our DFT code's and VASP's mean charges of an element differed by 0.01 e in the median, and by about 0.3 e at most, in perchlorates, where our DFT code's match a calculation with all the electrons."}, "notes": ["Sites are numbered by element in the order of the structure's list, and are given only where an element's atoms differ by 0.05 e or more.", "A Bader charge is not an oxidation state: in a salt it's usually smaller, and in an alloy it also counts how the atoms share the space.", "Our own script averages the atoms' charges, and gives any maximum of the density on a bond between two like atoms of a non-metal or metalloid to those atoms."], "caution": "The crystal's structure or ground state is in some doubt; see the notes after the results.", "values": {"mean_charges_e": {"Sr": 1.42, "Ca": 1.44, "P": -1.07}, "charges_of_unlike_sites_e": {"P1": -0.86, "P2": -1.28}, "mean_basin_volumes_Å3": {"Sr": 19.0, "Ca": 14.6, "P": 30.0}}, "structure": {"cell": {"a": 14.197, "b": 17.255, "c": 5.632}, "sites": [["Sr", "16b", 0.0023, 0.1688, 0], ["Ca", "8a", 0, 0, 0.4885], ["P", "16b", 0.0799, 0.4991, 0.4914], ["P", "16b", 0.0958, 0.1724, 0.5006]], "relaxed_in": "r²SCAN+rVV10", "starting_structure": "a calculated one, made by putting other elements into a structure from the Materials Project or the Crystallography Open Database and relaxing it with the learned potential PET-OMat"}, "ground_state": {"method": "r²SCAN+rVV10", "program": "our DFT code", "energy_above_hull_meV_per_atom": 14, "magnetic_order": "none"}, "notes_on_the_results": {"notes": ["The remaining notes are on the crystal's structure and ground state.", "At its size, the gap in r²SCAN+rVV10 is typically 20 to 40% too narrow, by our tests, and can be under half the real one."]}, "run_times": {"this_property": ["Our DFT code, r²SCAN+rVV10 single point with Bader charges (14 atoms, 160 k-points): 13 s on 16 vCPUs (AMD EPYC)."]}}